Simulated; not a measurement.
{"formula": "Cs2KFeF6", "space_group": "Fm-3m", "property": "magnetic ordering temperature, exchange couplings and magnons", "method": {"name": "r²SCAN+U (U = 2.5 eV on Fe) fit to collinear orders' energies, with a classical Monte Carlo", "program": "The DFT code and UppASD 6.0.2", "known_error": "On oxides and fluorides with a U it was mostly too low, and came within a quarter of the measured ordering temperature for 7 of 9 in our first test but only 1 of 11 in a second, where it gave 0.1 to 2 times the measured one, and it was far too high for a ferromagnetic iodide."}, "notes": ["These values belong to the calculated collinear order, which may well not be the real one, and another order would have others.", "The couplings are from the energies of collinear orders, with the relaxed crystal held. 10 runs were made, in cells of up to 40 atoms. The k-meshes have 12 to 36 points.", "The model leaves out anisotropy, which can hold a collinear order against a small gain.", "The Curie–Weiss temperature is much rougher than an ordering temperature, and can have the wrong sign where couplings compete.", "A coupling's neighbours are the number of such pairs that an atom of its first site has, on average.", "With the same couplings, quantum spins S would have mean-field and Curie–Weiss temperatures (S + 1)/S times as large as these classical ones.", "With a U the couplings and magnons may still be too strong. Classical spins order too low, which can hide that in the temperature.", "The remaining notes are on the crystal's structure and ground state.", "In our tests on five chlorides and bromides, the gap in r²SCAN with a U was up to 1.5 eV too narrow. We have tested no fluoride, whose gap may be several eV too narrow.", "r²SCAN+U can choose the wrong magnetic order, or give one to a crystal that really has none."], "caution": "Some of these results are doubtful; see the notes after them.", "structure": {"cell": {"a": 9.044}, "sites": [["Cs", "8c", 0.25, 0.25, 0.25], ["K", "4a", 0, 0, 0], ["Fe", "4b", 0.5, 0.5, 0.5], ["F", "24e", 0.2844, 0, 0]], "relaxed_in": "r²SCAN+U (U = 2.5 eV on Fe)", "starting_structure": "a calculated one from the Materials Project"}, "values": {"curie_temperature_K": null, "mean_field_temperature_K": null, "curie_weiss_temperature_K": -0.95, "model_keeps_the_order": false, "magnon_bandwidth_meV": null, "mean_spins_with_what_they_induce_μB": {"Fe": 5.0}, "chief_couplings": [{"pair": "Fe–Fe", "distance_Å": 6.4, "neighbours": 12, "J_meV": -0.01}, {"pair": "Fe–Fe", "distance_Å": 9.04, "neighbours": 6, "J_meV": -0.03}]}, "ground_state": {"method": "r²SCAN+U", "program": "dft", "energy_above_hull_meV_per_atom": 0, "magnetic_order": "ferromagnetic", "kind_of_order_is_decided_in_this_method": false}, "notes_on_the_results": {"notes": ["They are fitted to E = −Σ J e·e over pairs of unit vectors, so a positive J favours parallel spins. There are 2 couplings, out to 9.0 Å, which take in those of longer bonds. The fit misses the energies by 0.00 meV per spin, where those energies span 0.21 meV per spin. One of the orders lies 0.21 meV per spin below the calculated order.", "All of one atom's couplings add up to: Fe −0.25 meV.", "Cooled in UppASD, the model ends in a spiral or canted state, 0.21 meV per spin below this order. In that state the Fe–Fe pairs at 6.40 Å that are parallel in this order have a mean cosine of 0.00, and the Fe–Fe pairs at 9.04 Å that are parallel in this order have a mean cosine of −1.00.", "In a classical Monte Carlo (UppASD) the cooled state orders at 0.48 K, against 0.66 K in mean field. Since that state isn't the collinear order that was calculated, neither of its temperatures is given as a value. The order's stiffness depends on distant couplings, which stand in for all longer ones, so the Monte Carlo's figure is rough.", "The remaining notes are on the crystal's structure and ground state.", "The magnetic order is undecided, since the lowest states are too close to rank with confidence.", "The gap depends on the order: in r²SCAN+U and on the same k-points, another state, with opposed spins and no net moment, has a gap that is 0.09 eV wider."]}, "run_times": {"this_property": ["r²SCAN+U single point, 6 runs (spin-polarised): from 12 s (20 atoms, 36 k-points) to 28 s (40 atoms, 16 k-points) on 4 vCPUs (AMD EPYC), summing to 1.9 min.", "r²SCAN+U single point, 4 runs (40 atoms, 12 k-points, spin-polarised): 10 to 17 s each on 16 vCPUs (AMD EPYC), summing to 53 s.", "UppASD, classical Heisenberg Monte Carlo temperature scan with the model's ground state (1 spin and 9 couplings per cell, supercells of some thousands of spins): 19 s on 16 vCPUs (Intel Xeon).", "Together these used 27 vCPU-minutes."]}}